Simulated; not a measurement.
{"material": "Hf₃Si₂ on CdTe(001)", "family": "semiconductors under one contact", "design": {"semiconductor": "CdTe", "face": "(001)", "contact": "Hf3Si2"}, "name": "Hf₃Si₂ on CdTe(001)", "semiconductor": "CdTe", "semiconductor_face": "(001)", "contact": "Hf3Si2", "contact_structure": "U₃Si₂ type", "contact_space_group": "P4/mbm", "spin": "none, so any magnetic order is left out", "terminating_element": null, "segregated_element": null, "method": "Periodic cells of alternating semiconductor and contact, each with two interfaces and its own orientation of the contact, which takes the strain. The learned potential PET-MAD chose each cell's endings and arrangement. Our DFT code then relaxed all but the semiconductor's middle in r²SCAN (PAW, 480 eV). A barrier joins r²SCAN's Fermi level to the bulk's HSE06 band edges through the electrostatic potential in that middle, with spin–orbit coupling in the valence edge. It and the interface energy are means of the cell's two interfaces. The interface energy is against the bulk semiconductor and the strained contact, whose strain energy is the learned potential's, at the chemical potentials given, which are in the middle of any range that is left free, and against the pure element for any added atoms. That with no reservoir has each cell at the potentials that favour it least, of those that the two crystals allow. A relaxation has settled once its forces are under 0.12 eV/Å and the next step promises under 0.03 eV, or once they are under 0.35 eV/Å and two steps have gained under 0.03 eV.", "check_against_measurements": {"summary": "The calculated electron barriers were compared with 84 published values, for cleanly laid metals and a few silicides on 16 semiconductors, and their difference between two semiconductors under one contact was 0.42 eV off (root mean square), or 0.38 eV without two partly finished cases. Diamond, SiC, GaN and ZnO were then set aside, as their barriers had been 0.6 to 1.2 eV off in separate checks of changing the contact, and on the other eleven it was 0.30 eV off, against 0.58 eV for predicting none, with barriers that were 0.16 eV too low on average, and nearly 0.4 eV on ZnS, ZnTe and CdTe. The difference between two contacts on one III–V crystal was worse than predicting none, and so was that between two nitrides or other such compounds on Si or Ge. On Ge, counting a later comparison, six of the seven contacts that were calculated under 0.35 eV measure 0.49 to 0.60. The ordered alloys, InAs, GaSb, AlSb, AlP, BP, BAs, BeTe, CdSe, the polar faces of CdS, compound contacts on any of these but Si and Ge, hole barriers, interface energies and the effect of changing the face are unchecked.", "properties": {"electron barrier": {"bar": "missed, with an error in a change of 0.42 eV, against a bar of 0.40 and 1.50 for predicting no change, once two partly finished cases are counted", "least_change_taken_as_resolved": "0.45 eV"}}, "failed": {"a barrier's change between two contacts on one III–V crystal": "an error in a change of 0.22 eV, against a bar of 0.40 and 0.17 for predicting no change", "a barrier's change between two nitrides or other such compounds on Si or Ge": "an error in a change of 0.36 eV, against a bar of 0.40 and 0.26 for predicting no change"}}, "notes": ["every interface is clean and at 0 K; the search lets the outer 3 to 4 Å of each crystal mix, which for a reactive metal can take up most or all of the contact, as that may be only 11 Å thick", "the search is short and can miss the lowest arrangement, and the barriers have no image lowering or band bending", "the k-mesh is shifted to leave out the zone's centre, so states at a band's very edge aren't sampled; a negative barrier means that the Fermi level lies in the band, and its size is rough", "VASP supplied the band edges' small steps from the k-mesh to the true extrema, and the spin–orbit shift"], "caution": "Some of these results are doubtful; see the notes after them.", "electron_barrier_eV": 0.49, "hole_barrier_eV": 0.76, "hse06_band_gap_eV": 1.24, "interface_energy_J_per_m2": 0.67, "interface_energy_with_no_reservoir_J_per_m2": 1.54, "values_are": "means over the cells", "cells_without_a_result": 0, "barrier_standard_error_eV": 0.14, "barrier_standard_error_is": "from these cells' scatter", "chemical_potentials_against_the_elements_eV": {"Cd": -0.57, "Te": -0.57, "Hf": -0.7, "Si": -1.05}, "cells": [{"contact_face": "(100)", "contact_strains_percent": [4.8, 0.2], "area_angstrom2": 107.6, "formula": "Cd35Hf56Si32Te43", "electron_barrier_eV": 0.35, "hole_barrier_eV": 0.89, "interface_energy_J_per_m2": 0.65, "depth_of_the_deepest_atom_whose_bonding_differs_from_the_bulks_angstrom": 3.5, "k_mesh": [4, 4, 1], "largest_force_eV_per_angstrom": 0.071, "relaxation_settled": true, "thickest_mixed_layer_angstrom": 0.0, "contact_atoms": 88, "contact_atoms_over_3.6_angstrom_from_the_semiconductors": 61, "structure_from_the_learned_potential": {"lattice_angstrom": [[4.639, 9.278, 0.0], [-9.278, 4.639, 0.0], [-1.051, -2.25, 40.898]], "species": ["Si", "Si", "Si", "Si", "Hf", "Hf", "Hf", "Hf", "Si", "Si", "Si", "Si", "Hf", "Hf", "Hf", "Hf", "Hf", "Hf", "Hf", "Hf", "Te", "Te", "Te", "Cd", "Te", "Te", "Te", "Cd", "Cd", "Cd", "Cd", "Te", "Te", "Te", "Te", "Te", "Cd", "Cd", "Cd", "Cd", "Cd", "Te", "Te", "Te", "Te", "Te", "Cd", "Cd", "Cd", "Cd", "Cd", "Te", "Te", "Te", "Te", "Te", "Cd", "Cd", "Cd", "Cd", "Cd", "Te", "Te", "Te", "Te", "Te", "Cd", "Cd", "Cd", "Cd", "Cd", "Te", "Te", "Te", "Te", "Te", "Cd", "Cd", "Cd", "Cd", "Cd", "Te", "Te", "Te", "Te", "Te", "Cd", "Cd", "Cd", "Cd", "Cd", "Te", "Te", "Te", "Te", "Te", "Te", "Te", "Hf", "Hf", "Hf", "Hf", "Hf", "Hf", "Hf", "Hf", "Si", "Si", "Si", "Si", "Hf", "Hf", "Hf", "Hf", "Si", "Si", "Si", "Si", "Hf", "Hf", "Hf", "Hf", "Hf", "Hf", "Hf", "Hf", "Si", "Si", "Si", "Si", "Hf", "Hf", "Hf", "Hf", "Si", "Si", "Si", "Si", "Hf", "Hf", "Hf", "Hf", "Hf", "Hf", "Hf", "Hf", "Si", "Si", "Si", "Si", "Hf", "Hf", "Hf", "Hf", "Si", "Si", "Si", "Si", "Hf", "Hf", "Hf", "Hf", "Hf", "Hf", "Hf", "Hf"], "cartesian_positions_angstrom": [[-6.986, 8.756, -15.921], [-3.541, 9.895, -15.906], [-0.021, 11.065, -15.882], [-1.18, 2.973, -15.86], [-5.531, 4.386, -15.054], [1.416, 6.709, -15.03], [-2.062, 5.561, -15.029], [-4.365, 12.486, -14.993], [-6.354, 6.92, -14.451], [-3.006, 8.109, -14.295], [0.544, 9.321, -14.237], [-0.541, 1.256, -14.245], [-1.87, 10.677, -13.897], [-5.388, 9.498, -13.872], [0.57, 3.794, -13.844], [-3.011, 2.599, -13.79], [-7.656, 5.144, -12.953], [-0.831, 7.496, -12.939], [-4.263, 6.218, -12.927], [2.784, 8.723, -12.898], [-5.356, 3.555, -12.156], [-1.758, 4.788, -12.094], [1.697, 6.197, -12.071], [-4.058, 11.712, -12.039], [-6.572, 7.526, -11.592], [-2.233, 9.286, -11.143], [2.029, 10.57, -10.995], [0.103, 0.198, -10.3], [0.181, 4.623, -9.654], [-0.062, 9.542, -9.31], [-4.487, 9.15, -9.174], [-4.685, 11.75, -8.305], [0.089, 2.242, -8.218], [0.002, 6.977, -8.137], [-4.593, 6.588, -8.316], [-4.719, 2.722, -8.092], [2.37, 6.958, -6.512], [-2.397, 2.318, -6.583], [-2.433, 6.945, -6.531], [-2.346, 11.6, -6.538], [-6.804, 6.944, -6.566], [2.32, 9.278, -4.92], [-2.32, 4.639, -4.92], [-2.32, 9.278, -4.92], [-6.959, 4.639, -4.92], [-6.959, 9.278, -4.92], [-4.639, 9.278, -3.28], [0.0, 0.0, -3.28], [0.0, 4.639, -3.28], [0.0, 9.278, -3.28], [-4.639, 4.639, -3.28], [-4.639, 11.598, -1.64], [0.0, 2.32, -1.64], [0.0, 6.959, -1.64], [0.0, 11.598, -1.64], [-4.639, 6.959, -1.64], [-2.32, 6.959, 0.0], [-2.32, 11.598, 0.0], [-6.959, 6.959, 0.0], [2.32, 6.959, 0.0], [-2.32, 2.32, 0.0], [-2.32, 9.278, 1.64], [-6.959, 4.639, 1.64], [-6.959, 9.278, 1.64], [2.32, 9.278, 1.64], [-2.32, 4.639, 1.64], [0.0, 4.639, 3.28], [0.0, 9.278, 3.28], [-4.639, 4.639, 3.28], [-4.639, 9.278, 3.28], [0.0, 0.0, 3.28], [0.0, 6.959, 4.92], [0.0, 11.598, 4.92], [-4.639, 6.959, 4.92], [-4.639, 11.598, 4.92], [0.0, 2.32, 4.92], [-6.934, 6.883, 6.529], [2.336, 6.921, 6.504], [-2.297, 2.346, 6.586], [-2.29, 6.844, 6.543], [-2.342, 11.65, 6.559], [1.997, 4.601, 7.995], [-2.524, 9.215, 8.087], [2.336, 9.258, 8.222], [-7.284, 4.668, 8.319], [-2.115, 4.626, 8.422], [-4.728, 4.432, 9.208], [-0.161, 9.693, 9.403], [-5.094, 9.65, 9.592], [-0.498, 1.118, 10.216], [-1.119, 3.86, 11.225], [-4.254, 2.418, 11.338], [-3.376, 10.692, 11.508], [1.891, 4.652, 11.602], [-3.985, 5.988, 12.54], [-0.562, 7.186, 12.55], [2.952, 8.294, 12.568], [-7.45, 4.837, 12.591], [-0.64, 1.722, 13.243], [-2.978, 8.637, 13.357], [0.547, 9.774, 13.384], [-6.421, 7.446, 13.394], [-4.057, 11.919, 14.218], [-5.196, 3.795, 14.24], [1.734, 6.129, 14.247], [-1.738, 4.996, 14.27], [-2.778, 2.426, 14.664], [-1.641, 10.521, 14.674], [0.63, 3.558, 14.684], [-5.136, 9.362, 14.689], [2.733, 9.119, 15.458], [-7.791, 5.605, 15.466], [-0.791, 7.927, 15.477], [-4.261, 6.758, 15.482], [-2.237, 12.291, 16.29], [-3.402, 4.172, 16.304], [-5.721, 11.133, 16.3], [0.076, 5.336, 16.312], [-3.293, 9.656, 16.706], [-6.784, 8.488, 16.699], [0.197, 10.812, 16.698], [-0.985, 2.708, 16.733], [-4.455, 13.131, 17.703], [1.346, 7.34, 17.702], [-5.62, 5.017, 17.7], [-2.136, 6.178, 17.704], [-4.556, 7.634, 18.072], [-8.034, 6.47, 18.073], [-1.071, 8.796, 18.072], [2.406, 9.949, 18.073], [-5.441, 10.272, 18.924], [0.37, 4.48, 18.929], [-1.952, 11.434, 18.919], [-3.124, 3.312, 18.927], [2.972, 8.248, 19.788], [-0.502, 7.092, 19.788], [-7.465, 4.765, 19.78], [-3.983, 5.928, 19.781], [-2.928, 8.557, 20.138], [-6.41, 7.397, 20.137], [0.552, 9.716, 20.141], [-0.612, 1.599, 20.138], [-4.096, 12.032, 21.172], [1.71, 6.236, 21.18], [-5.245, 3.92, 21.169], [-1.761, 5.082, 21.176], [-5.144, 9.407, 21.527], [0.652, 3.611, 21.525], [-1.664, 10.566, 21.524], [-2.823, 2.449, 21.527], [2.671, 9.106, 22.396], [-0.784, 7.951, 22.396], [-7.764, 5.627, 22.368], [-4.262, 6.794, 22.374], [-5.72, 11.099, 23.257], [0.089, 5.32, 23.258], [-2.234, 12.253, 23.221], [-3.374, 4.148, 23.237], [-3.298, 9.652, 23.612], [-6.781, 8.498, 23.6], [0.191, 10.821, 23.614], [-0.975, 2.701, 23.608], [-4.469, 13.133, 24.561], [1.355, 7.341, 24.642], [-5.602, 5.016, 24.525], [-2.143, 6.174, 24.615]]}, "structure_relaxed_in_r2scan": {"lattice_angstrom": [[4.639, 9.278, 0.0], [-9.278, 4.639, 0.0], [-1.047, -2.249, 40.959]], "species": ["Si", "Si", "Si", "Si", "Hf", "Hf", "Hf", "Hf", "Si", "Si", "Si", "Si", "Hf", "Hf", "Hf", "Hf", "Hf", "Hf", "Hf", "Hf", "Te", "Te", "Te", "Cd", "Te", "Te", "Te", "Cd", "Cd", "Cd", "Cd", "Te", "Te", "Te", "Te", "Te", "Cd", "Cd", "Cd", "Cd", "Cd", "Te", "Te", "Te", "Te", "Te", "Cd", "Cd", "Cd", "Cd", "Cd", "Te", "Te", "Te", "Te", "Te", "Cd", "Cd", "Cd", "Cd", "Cd", "Te", "Te", "Te", "Te", "Te", "Cd", "Cd", "Cd", "Cd", "Cd", "Te", "Te", "Te", "Te", "Te", "Cd", "Cd", "Cd", "Cd", "Cd", "Te", "Te", "Te", "Te", "Te", "Cd", "Cd", "Cd", "Cd", "Cd", "Te", "Te", "Te", "Te", "Te", "Te", "Te", "Hf", "Hf", "Hf", "Hf", "Hf", "Hf", "Hf", "Hf", "Si", "Si", "Si", "Si", "Hf", "Hf", "Hf", "Hf", "Si", "Si", "Si", "Si", "Hf", "Hf", "Hf", "Hf", "Hf", "Hf", "Hf", "Hf", "Si", "Si", "Si", "Si", "Hf", "Hf", "Hf", "Hf", "Si", "Si", "Si", "Si", "Hf", "Hf", "Hf", "Hf", "Hf", "Hf", "Hf", "Hf", "Si", "Si", "Si", "Si", "Hf", "Hf", "Hf", "Hf", "Si", "Si", "Si", "Si", "Hf", "Hf", "Hf", "Hf", "Hf", "Hf", "Hf", "Hf"], "cartesian_positions_angstrom": [[-6.998, 8.754, -15.974], [-3.541, 9.891, -15.935], [-0.02, 11.056, -15.926], [-1.188, 2.964, -15.898], [-5.527, 4.373, -15.093], [1.416, 6.73, -15.056], [-2.086, 5.564, -15.049], [-4.358, 12.511, -15.043], [-6.366, 6.94, -14.486], [-3.016, 8.126, -14.338], [0.541, 9.319, -14.278], [-0.541, 1.243, -14.305], [-1.854, 10.666, -13.916], [-5.412, 9.482, -13.874], [0.568, 3.783, -13.867], [-3.012, 2.569, -13.805], [-7.654, 5.173, -12.993], [-0.835, 7.498, -12.959], [-4.295, 6.238, -12.959], [2.79, 8.727, -12.939], [-5.36, 3.532, -12.184], [-1.747, 4.778, -12.108], [1.728, 6.22, -12.065], [-4.009, 11.768, -12.032], [-6.607, 7.582, -11.59], [-2.294, 9.262, -11.148], [2.033, 10.53, -10.982], [0.127, 0.181, -10.292], [0.253, 4.601, -9.682], [-0.079, 9.539, -9.346], [-4.474, 9.175, -9.11], [-4.689, 11.766, -8.248], [0.073, 2.235, -8.204], [-0.002, 6.973, -8.155], [-4.592, 6.605, -8.298], [-4.73, 2.714, -8.096], [2.34, 6.956, -6.517], [-2.408, 2.318, -6.595], [-2.418, 6.942, -6.54], [-2.339, 11.6, -6.533], [-6.823, 6.948, -6.579], [2.32, 9.278, -4.92], [-2.32, 4.639, -4.92], [-2.32, 9.278, -4.92], [-6.959, 4.639, -4.92], [-6.959, 9.278, -4.92], [-4.639, 9.278, -3.28], [0.0, 0.0, -3.28], [0.0, 4.639, -3.28], [0.0, 9.278, -3.28], [-4.639, 4.639, -3.28], [-4.639, 11.598, -1.64], [0.0, 2.32, -1.64], [0.0, 6.959, -1.64], [0.0, 11.598, -1.64], [-4.639, 6.959, -1.64], [-2.32, 6.959, 0.0], [-2.32, 11.598, 0.0], [-6.959, 6.959, 0.0], [2.32, 6.959, 0.0], [-2.32, 2.32, 0.0], [-2.32, 9.278, 1.64], [-6.959, 4.639, 1.64], [-6.959, 9.278, 1.64], [2.32, 9.278, 1.64], [-2.32, 4.639, 1.64], [0.0, 4.639, 3.28], [0.0, 9.278, 3.28], [-4.639, 4.639, 3.28], [-4.639, 9.278, 3.28], [0.0, 0.0, 3.28], [0.0, 6.959, 4.92], [0.0, 11.598, 4.92], [-4.639, 6.959, 4.92], [-4.639, 11.598, 4.92], [0.0, 2.32, 4.92], [-6.932, 6.869, 6.539], [2.334, 6.912, 6.496], [-2.301, 2.322, 6.59], [-2.296, 6.854, 6.531], [-2.342, 11.627, 6.569], [2.002, 4.599, 7.968], [-2.537, 9.193, 8.085], [2.361, 9.23, 8.195], [-7.282, 4.648, 8.311], [-2.106, 4.632, 8.377], [-4.717, 4.372, 9.136], [-0.144, 9.652, 9.35], [-5.139, 9.613, 9.649], [-0.495, 1.163, 10.22], [-1.177, 3.921, 11.227], [-4.25, 2.371, 11.281], [-3.375, 10.712, 11.47], [1.877, 4.583, 11.59], [-3.979, 5.987, 12.583], [-0.558, 7.177, 12.578], [2.95, 8.281, 12.596], [-7.441, 4.83, 12.634], [-0.669, 1.802, 13.218], [-2.98, 8.686, 13.334], [0.536, 9.805, 13.378], [-6.416, 7.462, 13.426], [-4.045, 11.894, 14.199], [-5.196, 3.793, 14.265], [1.752, 6.095, 14.237], [-1.724, 4.955, 14.243], [-2.786, 2.434, 14.699], [-1.642, 10.535, 14.703], [0.624, 3.568, 14.718], [-5.131, 9.373, 14.719], [2.724, 9.14, 15.464], [-7.8, 5.628, 15.484], [-0.811, 7.957, 15.484], [-4.247, 6.796, 15.498], [-2.242, 12.294, 16.311], [-3.398, 4.171, 16.322], [-5.716, 11.135, 16.313], [0.074, 5.332, 16.321], [-3.292, 9.674, 16.709], [-6.787, 8.502, 16.702], [0.19, 10.827, 16.705], [-0.986, 2.713, 16.741], [-4.459, 13.144, 17.718], [1.343, 7.346, 17.708], [-5.621, 5.025, 17.709], [-2.132, 6.186, 17.724], [-4.556, 7.642, 18.08], [-8.03, 6.475, 18.08], [-1.073, 8.8, 18.08], [2.402, 9.949, 18.078], [-5.446, 10.272, 18.946], [0.368, 4.481, 18.95], [-1.949, 11.438, 18.943], [-3.116, 3.318, 18.95], [2.966, 8.245, 19.793], [-0.503, 7.097, 19.796], [-7.463, 4.768, 19.788], [-3.983, 5.931, 19.788], [-2.933, 8.567, 20.145], [-6.411, 7.406, 20.142], [0.549, 9.726, 20.148], [-0.61, 1.602, 20.143], [-4.101, 12.039, 21.196], [1.706, 6.244, 21.21], [-5.241, 3.925, 21.199], [-1.769, 5.094, 21.206], [-5.148, 9.41, 21.551], [0.646, 3.617, 21.548], [-1.665, 10.569, 21.547], [-2.82, 2.45, 21.554], [2.68, 9.108, 22.406], [-0.784, 7.954, 22.409], [-7.763, 5.64, 22.381], [-4.269, 6.794, 22.392], [-5.722, 11.106, 23.28], [0.087, 5.32, 23.292], [-2.235, 12.248, 23.257], [-3.378, 4.156, 23.277], [-3.298, 9.65, 23.632], [-6.785, 8.499, 23.629], [0.193, 10.83, 23.633], [-0.977, 2.708, 23.635], [-4.47, 13.15, 24.596], [1.344, 7.353, 24.676], [-5.605, 5.023, 24.568], [-2.142, 6.191, 24.648]]}}, {"contact_face": "(110)", "contact_strains_percent": [4.8, -5.5], "area_angstrom2": 107.6, "formula": "Cd34Hf48Si24Te42", "electron_barrier_eV": 0.63, "hole_barrier_eV": 0.62, "interface_energy_J_per_m2": 0.69, "rough_electron_barriers_at_the_semiconductors_upper_and_lower_faces_from_the_field_in_its_middle_eV": [0.5, 0.75], "depth_of_the_deepest_atom_whose_bonding_differs_from_the_bulks_angstrom": 3.4, "k_mesh": [4, 4, 1], "largest_force_eV_per_angstrom": 0.093, "relaxation_settled": true, "thickest_mixed_layer_angstrom": 0.0, "contact_atoms": 72, "contact_atoms_over_3.6_angstrom_from_the_semiconductors": 48, "structure_from_the_learned_potential": {"lattice_angstrom": [[4.639, 9.278, 0.0], [-9.278, 4.639, 0.0], [-2.014, -3.66, 37.103]], "species": ["Hf", "Si", "Hf", "Hf", "Si", "Si", "Si", "Si", "Hf", "Si", "Hf", "Hf", "Si", "Si", "Si", "Hf", "Hf", "Hf", "Hf", "Hf", "Hf", "Hf", "Hf", "Hf", "Hf", "Hf", "Hf", "Te", "Te", "Te", "Te", "Te", "Te", "Cd", "Cd", "Cd", "Cd", "Te", "Te", "Te", "Te", "Te", "Cd", "Cd", "Cd", "Cd", "Cd", "Te", "Te", "Te", "Te", "Te", "Cd", "Cd", "Cd", "Cd", "Cd", "Te", "Te", "Te", "Te", "Te", "Cd", "Cd", "Cd", "Cd", "Cd", "Te", "Te", "Te", "Te", "Te", "Cd", "Cd", "Cd", "Cd", "Cd", "Te", "Te", "Te", "Te", "Te", "Cd", "Cd", "Cd", "Cd", "Cd", "Te", "Te", "Te", "Te", "Te", "Cd", "Cd", "Cd", "Te", "Te", "Cd", "Cd", "Te", "Te", "Te", "Te", "Hf", "Hf", "Hf", "Hf", "Hf", "Hf", "Hf", "Hf", "Hf", "Hf", "Hf", "Hf", "Si", "Si", "Si", "Si", "Si", "Si", "Si", "Si", "Si", "Hf", "Hf", "Hf", "Hf", "Hf", "Hf", "Si", "Si", "Si", "Hf", "Hf", "Hf", "Hf", "Hf", "Hf", "Hf", "Hf", "Hf", "Hf", "Hf", "Hf", "Si", "Si", "Si"], "cartesian_positions_angstrom": [[2.322, 5.758, -16.0], [-0.17, 4.643, -16.016], [-0.755, 7.302, -15.972], [3.916, 8.928, -15.986], [-7.521, 5.398, -16.004], [-1.339, 2.298, -15.992], [-3.253, 6.187, -15.981], [-4.446, 3.831, -15.978], [-2.284, 12.014, -15.952], [-6.353, 7.742, -15.989], [0.816, 10.472, -15.938], [-3.864, 8.833, -15.943], [1.616, 8.108, -14.726], [-4.626, 11.217, -14.732], [-1.513, 9.658, -14.71], [-2.307, 4.232, -14.373], [0.783, 2.712, -14.374], [-5.41, 5.784, -14.365], [0.47, 5.828, -13.547], [-8.139, 4.275, -13.506], [-2.646, 7.244, -13.477], [-1.867, 1.17, -13.462], [-5.089, 2.682, -13.441], [-5.841, 8.948, -13.457], [0.058, 8.855, -12.759], [-3.162, 10.258, -12.774], [3.128, 7.27, -12.696], [-3.888, 4.958, -12.068], [-6.912, 6.664, -12.07], [-0.72, 3.603, -12.073], [-2.449, 12.388, -11.134], [-2.068, 8.371, -10.858], [2.278, 9.355, -10.832], [1.015, 6.205, -10.647], [-5.037, 9.432, -10.322], [-9.118, 4.602, -8.956], [-0.019, 9.224, -8.724], [-4.776, 7.067, -8.487], [0.082, 2.554, -8.266], [0.056, 6.573, -8.025], [-4.588, 2.577, -8.21], [-4.602, 11.316, -8.077], [2.4, 6.948, -6.453], [-2.234, 2.333, -6.615], [-2.688, 6.956, -6.62], [-2.161, 11.596, -6.514], [-6.872, 6.979, -6.633], [2.32, 9.278, -4.92], [-2.32, 4.639, -4.92], [-2.32, 9.278, -4.92], [-6.959, 4.639, -4.92], [-6.959, 9.278, -4.92], [-4.639, 9.278, -3.28], [0.0, 0.0, -3.28], [0.0, 4.639, -3.28], [0.0, 9.278, -3.28], [-4.639, 4.639, -3.28], [-4.639, 11.598, -1.64], [0.0, 2.32, -1.64], [0.0, 6.959, -1.64], [0.0, 11.598, -1.64], [-4.639, 6.959, -1.64], [-2.32, 6.959, 0.0], [-2.32, 11.598, 0.0], [-6.959, 6.959, 0.0], [2.32, 6.959, 0.0], [-2.32, 2.32, 0.0], [-2.32, 9.278, 1.64], [-6.959, 4.639, 1.64], [-6.959, 9.278, 1.64], [2.32, 9.278, 1.64], [-2.32, 4.639, 1.64], [0.0, 4.639, 3.28], [0.0, 9.278, 3.28], [-4.639, 4.639, 3.28], [-4.639, 9.278, 3.28], [0.0, 0.0, 3.28], [0.0, 6.959, 4.92], [0.0, 11.598, 4.92], [-4.639, 6.959, 4.92], [-4.639, 11.598, 4.92], [0.0, 2.32, 4.92], [-6.986, 6.996, 6.576], [2.262, 7.001, 6.641], [-2.329, 2.319, 6.519], [-2.33, 6.833, 6.522], [-2.339, 11.431, 6.549], [2.859, 9.345, 8.056], [-1.856, 4.584, 8.145], [-2.046, 9.134, 8.143], [-7.008, 4.63, 8.222], [2.025, 4.639, 8.389], [-4.389, 4.081, 8.845], [-4.587, 9.292, 8.992], [2.077, 9.676, 10.627], [-0.783, 11.155, 10.811], [-4.825, 11.584, 10.892], [-6.719, 4.656, 11.052], [1.617, 4.952, 11.306], [-0.753, 7.31, 11.566], [0.433, 2.114, 11.738], [-4.59, 7.844, 11.833], [-2.676, 4.186, 11.902], [-2.788, 11.392, 12.912], [0.338, 9.796, 13.016], [3.428, 8.414, 13.047], [-5.534, 9.979, 13.583], [-4.845, 3.652, 13.591], [-1.705, 2.116, 13.639], [-2.402, 8.366, 13.654], [0.903, 6.749, 13.732], [-7.722, 5.134, 13.773], [1.098, 3.68, 14.355], [-1.922, 5.303, 14.405], [-5.121, 6.752, 14.436], [-1.253, 10.616, 14.918], [-4.284, 12.186, 14.949], [1.864, 9.086, 14.996], [-1.028, 3.309, 16.062], [-4.084, 4.839, 16.057], [-6.073, 8.695, 16.07], [-2.981, 7.162, 16.088], [0.166, 5.591, 16.124], [-7.222, 6.41, 16.131], [-3.582, 9.814, 16.131], [-3.539, 2.174, 16.132], [-0.481, 8.254, 16.152], [-0.426, 0.639, 16.161], [2.657, 6.739, 16.191], [-6.588, 3.72, 16.183], [-4.291, 12.186, 17.396], [1.866, 9.104, 17.403], [-1.231, 10.62, 17.378], [-5.08, 6.763, 17.814], [1.097, 3.675, 17.835], [-1.988, 5.237, 17.81], [-7.779, 5.229, 18.636], [-1.622, 2.158, 18.611], [-4.68, 3.682, 18.619], [-5.466, 9.84, 18.616], [0.703, 6.765, 18.635], [-2.4, 8.306, 18.626], [-2.756, 11.409, 19.424], [3.421, 8.318, 19.408], [0.31, 9.859, 19.42], [-6.622, 7.534, 19.884], [-0.446, 4.467, 19.881], [-3.539, 5.993, 19.892]]}, "structure_relaxed_in_r2scan": {"lattice_angstrom": [[4.639, 9.278, 0.0], [-9.278, 4.639, 0.0], [-2.03, -3.67, 37.122]], "species": ["Hf", "Si", "Hf", "Hf", "Si", "Si", "Si", "Si", "Hf", "Si", "Hf", "Hf", "Si", "Si", "Si", "Hf", "Hf", "Hf", "Hf", "Hf", "Hf", "Hf", "Hf", "Hf", "Hf", "Hf", "Hf", "Te", "Te", "Te", "Te", "Te", "Te", "Cd", "Cd", "Cd", "Cd", "Te", "Te", "Te", "Te", "Te", "Cd", "Cd", "Cd", "Cd", "Cd", "Te", "Te", "Te", "Te", "Te", "Cd", "Cd", "Cd", "Cd", "Cd", "Te", "Te", "Te", "Te", "Te", "Cd", "Cd", "Cd", "Cd", "Cd", "Te", "Te", "Te", "Te", "Te", "Cd", "Cd", "Cd", "Cd", "Cd", "Te", "Te", "Te", "Te", "Te", "Cd", "Cd", "Cd", "Cd", "Cd", "Te", "Te", "Te", "Te", "Te", "Cd", "Cd", "Cd", "Te", "Te", "Cd", "Cd", "Te", "Te", "Te", "Te", "Hf", "Hf", "Hf", "Hf", "Hf", "Hf", "Hf", "Hf", "Hf", "Hf", "Hf", "Hf", "Si", "Si", "Si", "Si", "Si", "Si", "Si", "Si", "Si", "Hf", "Hf", "Hf", "Hf", "Hf", "Hf", "Si", "Si", "Si", "Hf", "Hf", "Hf", "Hf", "Hf", "Hf", "Hf", "Hf", "Hf", "Hf", "Hf", "Hf", "Si", "Si", "Si"], "cartesian_positions_angstrom": [[2.316, 5.739, -16.009], [-0.18, 4.625, -16.015], [-0.761, 7.286, -15.987], [3.924, 8.938, -16.001], [-7.508, 5.415, -16.006], [-1.33, 2.311, -16.0], [-3.262, 6.164, -15.993], [-4.436, 3.842, -15.984], [-2.272, 12.021, -15.967], [-6.358, 7.731, -15.987], [0.822, 10.478, -15.964], [-3.863, 8.826, -15.941], [1.607, 8.102, -14.77], [-4.624, 11.215, -14.772], [-1.489, 9.649, -14.748], [-2.314, 4.222, -14.35], [0.789, 2.71, -14.344], [-5.395, 5.805, -14.334], [0.45, 5.816, -13.567], [-8.111, 4.264, -13.545], [-2.63, 7.237, -13.532], [-1.866, 1.161, -13.503], [-5.071, 2.682, -13.479], [-5.843, 8.943, -13.492], [0.078, 8.84, -12.777], [-3.135, 10.276, -12.82], [3.126, 7.281, -12.745], [-3.887, 4.965, -12.053], [-6.912, 6.666, -12.048], [-0.733, 3.572, -12.064], [-2.501, 12.394, -11.132], [-2.062, 8.341, -10.91], [2.286, 9.35, -10.854], [1.176, 6.124, -10.641], [-5.083, 9.451, -10.354], [-9.146, 4.608, -8.871], [-0.006, 9.245, -8.77], [-4.788, 7.052, -8.502], [0.053, 2.574, -8.25], [0.028, 6.598, -8.06], [-4.593, 2.603, -8.235], [-4.608, 11.306, -8.051], [2.351, 6.949, -6.463], [-2.269, 2.33, -6.601], [-2.715, 6.962, -6.617], [-2.146, 11.596, -6.51], [-6.883, 6.981, -6.633], [2.32, 9.278, -4.92], [-2.32, 4.639, -4.92], [-2.32, 9.278, -4.92], [-6.959, 4.639, -4.92], [-6.959, 9.278, -4.92], [-4.639, 9.278, -3.28], [0.0, 0.0, -3.28], [0.0, 4.639, -3.28], [0.0, 9.278, -3.28], [-4.639, 4.639, -3.28], [-4.639, 11.598, -1.64], [0.0, 2.32, -1.64], [0.0, 6.959, -1.64], [0.0, 11.598, -1.64], [-4.639, 6.959, -1.64], [-2.32, 6.959, 0.0], [-2.32, 11.598, 0.0], [-6.959, 6.959, 0.0], [2.32, 6.959, 0.0], [-2.32, 2.32, 0.0], [-2.32, 9.278, 1.64], [-6.959, 4.639, 1.64], [-6.959, 9.278, 1.64], [2.32, 9.278, 1.64], [-2.32, 4.639, 1.64], [0.0, 4.639, 3.28], [0.0, 9.278, 3.28], [-4.639, 4.639, 3.28], [-4.639, 9.278, 3.28], [0.0, 0.0, 3.28], [0.0, 6.959, 4.92], [0.0, 11.598, 4.92], [-4.639, 6.959, 4.92], [-4.639, 11.598, 4.92], [0.0, 2.32, 4.92], [-6.988, 6.965, 6.591], [2.26, 7.006, 6.649], [-2.32, 2.308, 6.524], [-2.325, 6.879, 6.514], [-2.342, 11.474, 6.555], [2.871, 9.347, 8.076], [-1.853, 4.607, 8.128], [-2.003, 9.173, 8.146], [-7.087, 4.675, 8.35], [2.048, 4.648, 8.377], [-4.44, 4.259, 8.565], [-4.56, 9.36, 8.951], [2.099, 9.764, 10.671], [-0.833, 11.182, 10.866], [-4.787, 11.597, 10.924], [-6.283, 4.947, 11.26], [1.652, 4.944, 11.369], [-0.871, 7.156, 11.635], [0.47, 2.122, 11.735], [-4.619, 7.802, 11.791], [-2.697, 4.083, 11.856], [-2.78, 11.385, 12.952], [0.308, 9.77, 13.038], [3.38, 8.358, 13.054], [-5.504, 9.939, 13.611], [-4.812, 3.616, 13.658], [-1.692, 2.076, 13.659], [-2.45, 8.382, 13.678], [0.876, 6.752, 13.755], [-7.805, 5.1, 13.779], [1.088, 3.662, 14.329], [-1.951, 5.253, 14.358], [-5.153, 6.729, 14.386], [-1.268, 10.594, 14.97], [-4.314, 12.159, 14.984], [1.85, 9.071, 15.025], [-1.044, 3.29, 16.072], [-4.108, 4.834, 16.063], [-6.091, 8.675, 16.077], [-2.99, 7.127, 16.084], [0.136, 5.583, 16.118], [-7.236, 6.38, 16.123], [-3.606, 9.765, 16.157], [-3.537, 2.18, 16.149], [-0.5, 8.23, 16.163], [-0.436, 0.635, 16.171], [2.623, 6.695, 16.188], [-6.61, 3.713, 16.173], [-4.318, 12.168, 17.408], [1.851, 9.078, 17.421], [-1.243, 10.609, 17.4], [-5.098, 6.752, 17.811], [1.084, 3.659, 17.829], [-2.009, 5.212, 17.808], [-7.793, 5.218, 18.651], [-1.628, 2.146, 18.632], [-4.695, 3.674, 18.633], [-5.489, 9.826, 18.638], [0.697, 6.742, 18.643], [-2.41, 8.286, 18.644], [-2.776, 11.402, 19.431], [3.41, 8.304, 19.424], [0.295, 9.842, 19.426], [-6.639, 7.522, 19.879], [-0.459, 4.451, 19.878], [-3.555, 5.977, 19.888]]}}], "notes_on_the_results": {"notes": ["in cells 1 and 2 the two interfaces together are rich in the semiconductor's anions, as the search could choose among a face's endings and add atoms; a real contact with fewer to draw on could have another barrier", "the search could add or remove atoms at the chemical potentials given, as if from a reservoir, and the interface energy includes what that gained; had the two crystals been their only source, with pure elements left over, the same cells would give 1.54 J/m², or less if those elements reacted in turn", "the calculated gap is 0.2 to 0.4 eV narrower than the measured one"]}, "run_times": ["structure search with the learned potential PET-MAD, 3 runs (64 to 166 atoms): 700 to 1,644 s each on 16 vCPUs (AMD EPYC).", "r²SCAN relaxation in our DFT code, 2 runs (148 to 166 atoms): 684 to 1,001 s each on 16 vCPUs (AMD EPYC, Intel Xeon).", "r²SCAN single point in our DFT code (166 atoms): 2,561 s on 60 vCPUs (Intel Xeon).", "r²SCAN single point in our DFT code (148 atoms): 405 s on 60 vCPUs (Intel Xeon)."]}